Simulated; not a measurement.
{"series": "H and F, at the vacancy that N253 leaves in a stack of Si₃N₄ on the polar faces of Al₀.₂₅Ga₀.₇₅N, and in stacks of the same bonding, by the channel's share of Al", "what_changes": "the channel's share of Al", "about": "These values are gathered from the members' own records, and the series may have further members that aren't given here. A pair of members is compared in the methods that have both. The methods disagree on it if two put it in opposite orders, each by more than any stated margin, and it's otherwise too close to tell if one is within that margin. Signs are counted likewise. A percentage is null where the mean size is within the margin. Agreement between methods doesn't show that they're right.", "quantities": [{"quantity": "the binding energy against the free atoms or radicals, in eV, with the Fermi level at mid-gap in the material that each member names", "methods_and_checks": [{"for": ["0%: a vacancy of N, with GaN"], "about": "Plane-wave PAW DFT, with waves that fade out about a cutoff of 510 eV and end at 561, the one k-point (¼, ¼, ¼) and 0.01 eV of Gaussian smearing. The meta-GGA r²SCAN and the screened hybrid HSE06 each relaxed all the atoms, at a fixed lattice. The learned potential PET-MAD proposed the forms. Each defect is in its lowest held charge, and a group such as OH is whole unless a note says otherwise. A layer's band edges are calculated apart, in the same functional on a k-mesh, and lined up by the potential at its inner atoms. They are the bulk material's, and lack a thin layer's confinement, though a monolayer's are those of the lone sheet. A crystal's have r²SCAN's shift from spin–orbit coupling, which nothing else has, and a glass's lie in the tails of its bands. Against 10 measured activation energies of H₂'s reaction with dangling bonds and of the H's loss, with zero-point terms, HSE06 was 0.35 eV off on average (16% of their size). That missed our marks, but beat predicting no change between like cases. The others' mean misses were: HISS 0.36 eV (17%), r²SCAN 0.39 eV (18%). At the Si and Ge of a channel, its barriers counted from H₂ in the gas were on average 0.33 eV too low (21%), and its energies to free an H atom 0.48 eV too high (18%). Some of the measured barriers count from H₂ dissolved in the oxide, which could move that first error by 0.1 eV (6%) either way. Those are all in Si, SiGe, SiC or SiO₂, and no other material's, passivant's or step's energy was checked. r²SCAN's anharmonic X–H stretches were on average 2.6% from 12 measured ones, some of them on free surfaces. That failed our check, as it did no better between like cases than predicting no change. Against 10 measured levels of dangling bonds at Si and SiC under SiO₂, HSE06 was 0.58 eV off on average (28% of the gap). That failed our check, as it did no better between like cases than predicting no change. On Si its +1/0 levels were on average 0.31 eV too low (28%), and its 0/−1 levels 0.13 eV too high (12%). On SiC those of a C adatom over a second-layer C, which may not be the measured centre, were 2.01 eV too high (62%). On the hollow site, which was tried afterwards, its +1/0 level was 0.43 eV too low (13%), and its 0/−1 level 0.92 eV too high (28%). Against 46 measured levels of main-group defects in bulk crystals, placed in the middle of such stacks' channels, HSE06 gave a value for 43, and was 0.13 eV off on average (7% of the gap). That missed our marks, but beat predicting no change between like cases. Against 24 measured levels of transition metals placed likewise, HSE06 was 0.18 eV off on average (13% of the gap). That passed our check. Against 9 measured levels in insulators, which are less surely assigned, HSE06 gave a value for 7, and was 0.54 eV off on average (8% of the insulator's calculated gap), mostly too low. That missed our marks, but beat predicting no change between like cases. Against 36 measured valence offsets at insulators, HSE06 was 0.73 eV off on average (36% of their size), mostly too low. That missed our marks, but beat predicting no change between like cases. HSE06's isotropic hyperfine couplings were a median of 22% from 9 measured ones. That missed our marks, but beat predicting no change between like cases. For Si₃N₄ on the polar faces of GaN, the HSE06 barrier for holes from amorphous Si₃N₄ into GaN, at its (0001) face, is 0.10 eV (23%) over the median of 4 laboratories' measurements, which span 1.6 eV. For Si₃N₄ on the polar faces of GaN, the HSE06 barrier for holes from GaN into amorphous Si₃N₄, at its (000-1) face, is 0.51 eV (11% of the latter layer's calculated gap) under the median of 2 laboratories' measurements. At the nitride's K centre (a dangling bond on Si with three N behind it), HSE06 had the neutral's spin on that Si, as measured, at 6 of 6 sites, and the measured negative U at 2 of 6 sites (with no value at 1). The mean of its two levels was 1.22 eV too low (27% of the gap). This is no independent check. "}, {"for": ["25%: a vacancy of N, with Al₀.₂₅Ga₀.₇₅N"], "about": "Plane-wave PAW DFT, with waves that fade out about a cutoff of 510 eV and end at 561, the one k-point (¼, ¼, ¼) and 0.01 eV of Gaussian smearing. The meta-GGA r²SCAN and the screened hybrid HSE06 each relaxed all the atoms, at a fixed lattice. The learned potential PET-MAD proposed the forms. Each defect is in its lowest held charge, and a group such as OH is whole unless a note says otherwise. A layer's band edges are calculated apart, in the same functional on a k-mesh, and lined up by the potential at its inner atoms. They are the bulk material's, and lack a thin layer's confinement, though a monolayer's are those of the lone sheet. A crystal's have r²SCAN's shift from spin–orbit coupling, which nothing else has, and a glass's lie in the tails of its bands. Against 10 measured activation energies of H₂'s reaction with dangling bonds and of the H's loss, with zero-point terms, HSE06 was 0.35 eV off on average (16% of their size). That missed our marks, but beat predicting no change between like cases. The others' mean misses were: HISS 0.36 eV (17%), r²SCAN 0.39 eV (18%). At the Si and Ge of a channel, its barriers counted from H₂ in the gas were on average 0.33 eV too low (21%), and its energies to free an H atom 0.48 eV too high (18%). Some of the measured barriers count from H₂ dissolved in the oxide, which could move that first error by 0.1 eV (6%) either way. Those are all in Si, SiGe, SiC or SiO₂, and no other material's, passivant's or step's energy was checked. r²SCAN's anharmonic X–H stretches were on average 2.6% from 12 measured ones, some of them on free surfaces. That failed our check, as it did no better between like cases than predicting no change. Against 10 measured levels of dangling bonds at Si and SiC under SiO₂, HSE06 was 0.58 eV off on average (28% of the gap). That failed our check, as it did no better between like cases than predicting no change. On Si its +1/0 levels were on average 0.31 eV too low (28%), and its 0/−1 levels 0.13 eV too high (12%). On SiC those of a C adatom over a second-layer C, which may not be the measured centre, were 2.01 eV too high (62%). On the hollow site, which was tried afterwards, its +1/0 level was 0.43 eV too low (13%), and its 0/−1 level 0.92 eV too high (28%). Against 46 measured levels of main-group defects in bulk crystals, placed in the middle of such stacks' channels, HSE06 gave a value for 43, and was 0.13 eV off on average (7% of the gap). That missed our marks, but beat predicting no change between like cases. Against 24 measured levels of transition metals placed likewise, HSE06 was 0.18 eV off on average (13% of the gap). That passed our check. Against 9 measured levels in insulators, which are less surely assigned, HSE06 gave a value for 7, and was 0.54 eV off on average (8% of the insulator's calculated gap), mostly too low. That missed our marks, but beat predicting no change between like cases. Against 36 measured valence offsets at insulators, HSE06 was 0.73 eV off on average (36% of their size), mostly too low. That missed our marks, but beat predicting no change between like cases. HSE06's isotropic hyperfine couplings were a median of 22% from 9 measured ones. That missed our marks, but beat predicting no change between like cases. For Si₃N₄ on the polar faces of Al₀.₂₅Ga₀.₇₅N, the HSE06 barrier for holes from Al₀.₂₅Ga₀.₇₅N into amorphous Si₃N₄, at its (0001) face, is 0.83 eV (19% of the latter layer's calculated gap) under one laboratory's measurement. For Si₃N₄ on the polar faces of Al₀.₂₅Ga₀.₇₅N, the HSE06 barrier for electrons from Al₀.₂₅Ga₀.₇₅N into amorphous Si₃N₄, at its (0001) face, is 0.70 eV (94%) over one laboratory's measurement. At the nitride's K centre (a dangling bond on Si with three N behind it), HSE06 had the neutral's spin on that Si, as measured, at 6 of 6 sites, and the measured negative U at 2 of 6 sites (with no value at 1). The mean of its two levels was 1.22 eV too low (27% of the gap). This is no independent check. "}], "members": [{"member": "0%: a vacancy of N, with GaN", "note": "At mid-gap HSE06 has the charge +1 when bare, and +1 with the passivant.", "HSE06": 7.88, "HISS": 8.31, "r²SCAN": 8.15}, {"member": "25%: a vacancy of N, with Al₀.₂₅Ga₀.₇₅N", "note": "At mid-gap HSE06 has the charge +1 when bare, and +1 with the passivant.", "HSE06": 7.81, "HISS": 8.23, "r²SCAN": 8.09}], "agreement": {"margin": 0.05, "all methods": {"on_each_member's_sign": {"agree": 2, "disagree": 0}, "on_each_pair's_order": {"agree": 1, "disagree": 0}}, "HISS against HSE06": {"on_each_member's_sign": {"agree": 2, "disagree": 0}, "on_each_pair's_order": {"agree": 1, "disagree": 0}, "mean_difference": 0.425, "mean_absolute_difference_as_percent_of_the_mean_size": 5.4, "mean_absolute_difference_in_changes_between_members_as_percent_of_their_mean_size": 14.3}, "r²SCAN against HSE06": {"on_each_member's_sign": {"agree": 2, "disagree": 0}, "on_each_pair's_order": {"agree": 1, "disagree": 0}, "mean_difference": 0.275, "mean_absolute_difference_as_percent_of_the_mean_size": 3.5, "mean_absolute_difference_in_changes_between_members_as_percent_of_their_mean_size": 14.3}}}, {"quantity": "the energy that passivation takes up, in eV, with atoms exchanged with their elements and the Fermi level at mid-gap in the material that each member names", "methods_and_checks": [{"for": ["0%: a vacancy of N, with GaN"], "about": "Plane-wave PAW DFT, with waves that fade out about a cutoff of 510 eV and end at 561, the one k-point (¼, ¼, ¼) and 0.01 eV of Gaussian smearing. The meta-GGA r²SCAN and the screened hybrid HSE06 each relaxed all the atoms, at a fixed lattice. The learned potential PET-MAD proposed the forms. Each defect is in its lowest held charge, and a group such as OH is whole unless a note says otherwise. A layer's band edges are calculated apart, in the same functional on a k-mesh, and lined up by the potential at its inner atoms. They are the bulk material's, and lack a thin layer's confinement, though a monolayer's are those of the lone sheet. A crystal's have r²SCAN's shift from spin–orbit coupling, which nothing else has, and a glass's lie in the tails of its bands. Against 10 measured activation energies of H₂'s reaction with dangling bonds and of the H's loss, with zero-point terms, HSE06 was 0.35 eV off on average (16% of their size). That missed our marks, but beat predicting no change between like cases. The others' mean misses were: HISS 0.36 eV (17%), r²SCAN 0.39 eV (18%). At the Si and Ge of a channel, its barriers counted from H₂ in the gas were on average 0.33 eV too low (21%), and its energies to free an H atom 0.48 eV too high (18%). Some of the measured barriers count from H₂ dissolved in the oxide, which could move that first error by 0.1 eV (6%) either way. Those are all in Si, SiGe, SiC or SiO₂, and no other material's, passivant's or step's energy was checked. r²SCAN's anharmonic X–H stretches were on average 2.6% from 12 measured ones, some of them on free surfaces. That failed our check, as it did no better between like cases than predicting no change. Against 10 measured levels of dangling bonds at Si and SiC under SiO₂, HSE06 was 0.58 eV off on average (28% of the gap). That failed our check, as it did no better between like cases than predicting no change. On Si its +1/0 levels were on average 0.31 eV too low (28%), and its 0/−1 levels 0.13 eV too high (12%). On SiC those of a C adatom over a second-layer C, which may not be the measured centre, were 2.01 eV too high (62%). On the hollow site, which was tried afterwards, its +1/0 level was 0.43 eV too low (13%), and its 0/−1 level 0.92 eV too high (28%). Against 46 measured levels of main-group defects in bulk crystals, placed in the middle of such stacks' channels, HSE06 gave a value for 43, and was 0.13 eV off on average (7% of the gap). That missed our marks, but beat predicting no change between like cases. Against 24 measured levels of transition metals placed likewise, HSE06 was 0.18 eV off on average (13% of the gap). That passed our check. Against 9 measured levels in insulators, which are less surely assigned, HSE06 gave a value for 7, and was 0.54 eV off on average (8% of the insulator's calculated gap), mostly too low. That missed our marks, but beat predicting no change between like cases. Against 36 measured valence offsets at insulators, HSE06 was 0.73 eV off on average (36% of their size), mostly too low. That missed our marks, but beat predicting no change between like cases. HSE06's isotropic hyperfine couplings were a median of 22% from 9 measured ones. That missed our marks, but beat predicting no change between like cases. For Si₃N₄ on the polar faces of GaN, the HSE06 barrier for holes from amorphous Si₃N₄ into GaN, at its (0001) face, is 0.10 eV (23%) over the median of 4 laboratories' measurements, which span 1.6 eV. For Si₃N₄ on the polar faces of GaN, the HSE06 barrier for holes from GaN into amorphous Si₃N₄, at its (000-1) face, is 0.51 eV (11% of the latter layer's calculated gap) under the median of 2 laboratories' measurements. At the nitride's K centre (a dangling bond on Si with three N behind it), HSE06 had the neutral's spin on that Si, as measured, at 6 of 6 sites, and the measured negative U at 2 of 6 sites (with no value at 1). The mean of its two levels was 1.22 eV too low (27% of the gap). This is no independent check. "}, {"for": ["25%: a vacancy of N, with Al₀.₂₅Ga₀.₇₅N"], "about": "Plane-wave PAW DFT, with waves that fade out about a cutoff of 510 eV and end at 561, the one k-point (¼, ¼, ¼) and 0.01 eV of Gaussian smearing. The meta-GGA r²SCAN and the screened hybrid HSE06 each relaxed all the atoms, at a fixed lattice. The learned potential PET-MAD proposed the forms. Each defect is in its lowest held charge, and a group such as OH is whole unless a note says otherwise. A layer's band edges are calculated apart, in the same functional on a k-mesh, and lined up by the potential at its inner atoms. They are the bulk material's, and lack a thin layer's confinement, though a monolayer's are those of the lone sheet. A crystal's have r²SCAN's shift from spin–orbit coupling, which nothing else has, and a glass's lie in the tails of its bands. Against 10 measured activation energies of H₂'s reaction with dangling bonds and of the H's loss, with zero-point terms, HSE06 was 0.35 eV off on average (16% of their size). That missed our marks, but beat predicting no change between like cases. The others' mean misses were: HISS 0.36 eV (17%), r²SCAN 0.39 eV (18%). At the Si and Ge of a channel, its barriers counted from H₂ in the gas were on average 0.33 eV too low (21%), and its energies to free an H atom 0.48 eV too high (18%). Some of the measured barriers count from H₂ dissolved in the oxide, which could move that first error by 0.1 eV (6%) either way. Those are all in Si, SiGe, SiC or SiO₂, and no other material's, passivant's or step's energy was checked. r²SCAN's anharmonic X–H stretches were on average 2.6% from 12 measured ones, some of them on free surfaces. That failed our check, as it did no better between like cases than predicting no change. Against 10 measured levels of dangling bonds at Si and SiC under SiO₂, HSE06 was 0.58 eV off on average (28% of the gap). That failed our check, as it did no better between like cases than predicting no change. On Si its +1/0 levels were on average 0.31 eV too low (28%), and its 0/−1 levels 0.13 eV too high (12%). On SiC those of a C adatom over a second-layer C, which may not be the measured centre, were 2.01 eV too high (62%). On the hollow site, which was tried afterwards, its +1/0 level was 0.43 eV too low (13%), and its 0/−1 level 0.92 eV too high (28%). Against 46 measured levels of main-group defects in bulk crystals, placed in the middle of such stacks' channels, HSE06 gave a value for 43, and was 0.13 eV off on average (7% of the gap). That missed our marks, but beat predicting no change between like cases. Against 24 measured levels of transition metals placed likewise, HSE06 was 0.18 eV off on average (13% of the gap). That passed our check. Against 9 measured levels in insulators, which are less surely assigned, HSE06 gave a value for 7, and was 0.54 eV off on average (8% of the insulator's calculated gap), mostly too low. That missed our marks, but beat predicting no change between like cases. Against 36 measured valence offsets at insulators, HSE06 was 0.73 eV off on average (36% of their size), mostly too low. That missed our marks, but beat predicting no change between like cases. HSE06's isotropic hyperfine couplings were a median of 22% from 9 measured ones. That missed our marks, but beat predicting no change between like cases. For Si₃N₄ on the polar faces of Al₀.₂₅Ga₀.₇₅N, the HSE06 barrier for holes from Al₀.₂₅Ga₀.₇₅N into amorphous Si₃N₄, at its (0001) face, is 0.83 eV (19% of the latter layer's calculated gap) under one laboratory's measurement. For Si₃N₄ on the polar faces of Al₀.₂₅Ga₀.₇₅N, the HSE06 barrier for electrons from Al₀.₂₅Ga₀.₇₅N into amorphous Si₃N₄, at its (0001) face, is 0.70 eV (94%) over one laboratory's measurement. At the nitride's K centre (a dangling bond on Si with three N behind it), HSE06 had the neutral's spin on that Si, as measured, at 6 of 6 sites, and the measured negative U at 2 of 6 sites (with no value at 1). The mean of its two levels was 1.22 eV too low (27% of the gap). This is no independent check. "}], "members": [{"member": "0%: a vacancy of N, with GaN", "note": "At mid-gap HSE06 has the charge +1 when bare, and +1 with the passivant.", "HSE06": -4.83, "HISS": -5.4, "r²SCAN": -4.96}, {"member": "25%: a vacancy of N, with Al₀.₂₅Ga₀.₇₅N", "note": "At mid-gap HSE06 has the charge +1 when bare, and +1 with the passivant.", "HSE06": -4.76, "HISS": -5.32, "r²SCAN": -4.9}], "agreement": {"margin": 0.05, "all methods": {"on_each_member's_sign": {"agree": 2, "disagree": 0}, "on_each_pair's_order": {"agree": 1, "disagree": 0}}, "HISS against HSE06": {"on_each_member's_sign": {"agree": 2, "disagree": 0}, "on_each_pair's_order": {"agree": 1, "disagree": 0}, "mean_difference": -0.565, "mean_absolute_difference_as_percent_of_the_mean_size": 11.8, "mean_absolute_difference_in_changes_between_members_as_percent_of_their_mean_size": 14.3}, "r²SCAN against HSE06": {"on_each_member's_sign": {"agree": 2, "disagree": 0}, "on_each_pair's_order": {"agree": 1, "disagree": 0}, "mean_difference": -0.135, "mean_absolute_difference_as_percent_of_the_mean_size": 2.8, "mean_absolute_difference_in_changes_between_members_as_percent_of_their_mean_size": 14.3}}}, {"quantity": "the level +3/+1 with the passivant, in eV over the valence edge of the material that each member names", "methods_and_checks": [{"for": ["0%: a vacancy of N, with GaN"], "about": "Plane-wave PAW DFT, with waves that fade out about a cutoff of 510 eV and end at 561, the one k-point (¼, ¼, ¼) and 0.01 eV of Gaussian smearing. The meta-GGA r²SCAN and the screened hybrid HSE06 each relaxed all the atoms, at a fixed lattice. The learned potential PET-MAD proposed the forms. Each defect is in its lowest held charge, and a group such as OH is whole unless a note says otherwise. A layer's band edges are calculated apart, in the same functional on a k-mesh, and lined up by the potential at its inner atoms. They are the bulk material's, and lack a thin layer's confinement, though a monolayer's are those of the lone sheet. A crystal's have r²SCAN's shift from spin–orbit coupling, which nothing else has, and a glass's lie in the tails of its bands. Against 10 measured activation energies of H₂'s reaction with dangling bonds and of the H's loss, with zero-point terms, HSE06 was 0.35 eV off on average (16% of their size). That missed our marks, but beat predicting no change between like cases. The others' mean misses were: HISS 0.36 eV (17%), r²SCAN 0.39 eV (18%). At the Si and Ge of a channel, its barriers counted from H₂ in the gas were on average 0.33 eV too low (21%), and its energies to free an H atom 0.48 eV too high (18%). Some of the measured barriers count from H₂ dissolved in the oxide, which could move that first error by 0.1 eV (6%) either way. Those are all in Si, SiGe, SiC or SiO₂, and no other material's, passivant's or step's energy was checked. r²SCAN's anharmonic X–H stretches were on average 2.6% from 12 measured ones, some of them on free surfaces. That failed our check, as it did no better between like cases than predicting no change. Against 10 measured levels of dangling bonds at Si and SiC under SiO₂, HSE06 was 0.58 eV off on average (28% of the gap). That failed our check, as it did no better between like cases than predicting no change. On Si its +1/0 levels were on average 0.31 eV too low (28%), and its 0/−1 levels 0.13 eV too high (12%). On SiC those of a C adatom over a second-layer C, which may not be the measured centre, were 2.01 eV too high (62%). On the hollow site, which was tried afterwards, its +1/0 level was 0.43 eV too low (13%), and its 0/−1 level 0.92 eV too high (28%). Against 46 measured levels of main-group defects in bulk crystals, placed in the middle of such stacks' channels, HSE06 gave a value for 43, and was 0.13 eV off on average (7% of the gap). That missed our marks, but beat predicting no change between like cases. Against 24 measured levels of transition metals placed likewise, HSE06 was 0.18 eV off on average (13% of the gap). That passed our check. Against 9 measured levels in insulators, which are less surely assigned, HSE06 gave a value for 7, and was 0.54 eV off on average (8% of the insulator's calculated gap), mostly too low. That missed our marks, but beat predicting no change between like cases. Against 36 measured valence offsets at insulators, HSE06 was 0.73 eV off on average (36% of their size), mostly too low. That missed our marks, but beat predicting no change between like cases. HSE06's isotropic hyperfine couplings were a median of 22% from 9 measured ones. That missed our marks, but beat predicting no change between like cases. For Si₃N₄ on the polar faces of GaN, the HSE06 barrier for holes from amorphous Si₃N₄ into GaN, at its (0001) face, is 0.10 eV (23%) over the median of 4 laboratories' measurements, which span 1.6 eV. For Si₃N₄ on the polar faces of GaN, the HSE06 barrier for holes from GaN into amorphous Si₃N₄, at its (000-1) face, is 0.51 eV (11% of the latter layer's calculated gap) under the median of 2 laboratories' measurements. At the nitride's K centre (a dangling bond on Si with three N behind it), HSE06 had the neutral's spin on that Si, as measured, at 6 of 6 sites, and the measured negative U at 2 of 6 sites (with no value at 1). The mean of its two levels was 1.22 eV too low (27% of the gap). This is no independent check. "}, {"for": ["25%: a vacancy of N, with Al₀.₂₅Ga₀.₇₅N"], "about": "Plane-wave PAW DFT, with waves that fade out about a cutoff of 510 eV and end at 561, the one k-point (¼, ¼, ¼) and 0.01 eV of Gaussian smearing. The meta-GGA r²SCAN and the screened hybrid HSE06 each relaxed all the atoms, at a fixed lattice. The learned potential PET-MAD proposed the forms. Each defect is in its lowest held charge, and a group such as OH is whole unless a note says otherwise. A layer's band edges are calculated apart, in the same functional on a k-mesh, and lined up by the potential at its inner atoms. They are the bulk material's, and lack a thin layer's confinement, though a monolayer's are those of the lone sheet. A crystal's have r²SCAN's shift from spin–orbit coupling, which nothing else has, and a glass's lie in the tails of its bands. Against 10 measured activation energies of H₂'s reaction with dangling bonds and of the H's loss, with zero-point terms, HSE06 was 0.35 eV off on average (16% of their size). That missed our marks, but beat predicting no change between like cases. The others' mean misses were: HISS 0.36 eV (17%), r²SCAN 0.39 eV (18%). At the Si and Ge of a channel, its barriers counted from H₂ in the gas were on average 0.33 eV too low (21%), and its energies to free an H atom 0.48 eV too high (18%). Some of the measured barriers count from H₂ dissolved in the oxide, which could move that first error by 0.1 eV (6%) either way. Those are all in Si, SiGe, SiC or SiO₂, and no other material's, passivant's or step's energy was checked. r²SCAN's anharmonic X–H stretches were on average 2.6% from 12 measured ones, some of them on free surfaces. That failed our check, as it did no better between like cases than predicting no change. Against 10 measured levels of dangling bonds at Si and SiC under SiO₂, HSE06 was 0.58 eV off on average (28% of the gap). That failed our check, as it did no better between like cases than predicting no change. On Si its +1/0 levels were on average 0.31 eV too low (28%), and its 0/−1 levels 0.13 eV too high (12%). On SiC those of a C adatom over a second-layer C, which may not be the measured centre, were 2.01 eV too high (62%). On the hollow site, which was tried afterwards, its +1/0 level was 0.43 eV too low (13%), and its 0/−1 level 0.92 eV too high (28%). Against 46 measured levels of main-group defects in bulk crystals, placed in the middle of such stacks' channels, HSE06 gave a value for 43, and was 0.13 eV off on average (7% of the gap). That missed our marks, but beat predicting no change between like cases. Against 24 measured levels of transition metals placed likewise, HSE06 was 0.18 eV off on average (13% of the gap). That passed our check. Against 9 measured levels in insulators, which are less surely assigned, HSE06 gave a value for 7, and was 0.54 eV off on average (8% of the insulator's calculated gap), mostly too low. That missed our marks, but beat predicting no change between like cases. Against 36 measured valence offsets at insulators, HSE06 was 0.73 eV off on average (36% of their size), mostly too low. That missed our marks, but beat predicting no change between like cases. HSE06's isotropic hyperfine couplings were a median of 22% from 9 measured ones. That missed our marks, but beat predicting no change between like cases. For Si₃N₄ on the polar faces of Al₀.₂₅Ga₀.₇₅N, the HSE06 barrier for holes from Al₀.₂₅Ga₀.₇₅N into amorphous Si₃N₄, at its (0001) face, is 0.83 eV (19% of the latter layer's calculated gap) under one laboratory's measurement. For Si₃N₄ on the polar faces of Al₀.₂₅Ga₀.₇₅N, the HSE06 barrier for electrons from Al₀.₂₅Ga₀.₇₅N into amorphous Si₃N₄, at its (0001) face, is 0.70 eV (94%) over one laboratory's measurement. At the nitride's K centre (a dangling bond on Si with three N behind it), HSE06 had the neutral's spin on that Si, as measured, at 6 of 6 sites, and the measured negative U at 2 of 6 sites (with no value at 1). The mean of its two levels was 1.22 eV too low (27% of the gap). This is no independent check. "}], "members": [{"member": "0%: a vacancy of N, with GaN", "HSE06": 1.44, "HISS": 1.73, "TASK": 0.94, "r²SCAN": 0.82}, {"member": "25%: a vacancy of N, with Al₀.₂₅Ga₀.₇₅N", "HSE06": 1.64, "HISS": 1.95, "TASK": 1.15, "r²SCAN": 1.02}], "agreement": {"margin": 0.05, "HISS against HSE06": {"on_each_member's_sign": {"agree": 2, "disagree": 0}, "on_each_pair's_order": {"agree": 1, "disagree": 0}, "mean_difference": 0.3, "mean_absolute_difference_as_percent_of_the_mean_size": 19.5, "mean_absolute_difference_in_changes_between_members_as_percent_of_their_mean_size": 10.0}, "TASK against HSE06": {"on_each_member's_sign": {"agree": 2, "disagree": 0}, "on_each_pair's_order": {"agree": 1, "disagree": 0}, "mean_difference": -0.495, "mean_absolute_difference_as_percent_of_the_mean_size": 32.1, "mean_absolute_difference_in_changes_between_members_as_percent_of_their_mean_size": 5.0}, "r²SCAN against HSE06": {"on_each_member's_sign": {"agree": 2, "disagree": 0}, "on_each_pair's_order": {"agree": 1, "disagree": 0}, "mean_difference": -0.62, "mean_absolute_difference_as_percent_of_the_mean_size": 40.3, "mean_absolute_difference_in_changes_between_members_as_percent_of_their_mean_size": 0.0}}}]}